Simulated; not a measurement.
{"formula": "ZnNiGeO4", "space_group": "P4_122", "property": "band gap", "method": {"name": "HSE06, without phonons or spin–orbit coupling", "program": "dft", "known_error": "In our tests on 44 magnetic insulators of 3d metals, HSE06 missed the measured gap, mostly an edge of absorption, by 0.7 eV on average, and was usually too wide."}, "notes": ["Whether the gap is direct is judged in the zone of the magnetic cell, which is twice as large as the crystal's primitive cell and folds its bands.", "Excitations within a partly filled d shell can absorb light far below this gap.", "The remaining notes are on the crystal's structure and ground state.", "r²SCAN+U can choose the wrong magnetic order, or give one to a crystal that really has none."], "structure": {"cell": {"a": 5.892, "c": 8.237}, "sites": [["Zn", "4c", 0.2478, 0.2478, 0.375], ["Ni", "4a", 0, 0.2507, 0], ["Ge", "4b", 0.5, 0.2463, 0], ["O", "8d", 0.033, 0.2677, 0.7501], ["O", "8d", 0.2684, 0.481, 0.9817]], "relaxed_in": "r²SCAN+U (U = 2.4 eV on Ni)", "starting_structure": "a calculated one from the Open Quantum Materials Database"}, "values": {"band_gap_eV": 3.7, "gap_type": "indirect", "least_direct_gap_eV": 3.76, "sizes_of_the_largest_moments_within_atomic_spheres_μB": {"Ni": 1.7}}, "ground_state": {"method": "r²SCAN+U", "program": "dft", "energy_above_hull_meV_per_atom": 0, "band_gap_eV": 2.58, "magnetic_order": "antiferromagnetic"}, "run_times": {"this_property": ["HSE06 single point with band energies (56 atoms, 8 k-points, bands at 3 k-points, spin-polarised): 97 s on 32 vCPUs (AMD EPYC)."]}}